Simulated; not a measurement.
{"formula": "In(TeO3)F", "space_group": "P2_1/c", "property": "orbital make-up of the electronic states", "method": {"name": "r²SCAN+rVV10, with Löwdin's projections of the states", "program": "our DFT code", "known_error": "In our tests on 61 crystals, our DFT code and VASP agreed within 0.05 eV on a centre and 1 point on a share nine times in ten, but another choice of orbitals often changes a share by 10 to 60% of itself, and typically moves a centre by 0.1 eV, or by 0.3 for an early metal's d and 0.7 for a metal's p."}, "notes": ["Our DFT code projects the states on free atoms' orbitals, made orthogonal by Löwdin's method, and our own script averages over energy, so counts and shares are approximate.", "A shell's centre is the mean energy of the middle 80% of its filled states, over all its element's atoms, and its marks are the means around their 10% and 90% points. Its count includes its share of the bonds, so a formally empty shell has one too.", "What a shell has below the lowest energy that is counted, as in the 2s bands of N, O and F, is left out, so its count can be short.", "Energies are from the valence-band top, and states are counted down to −12 eV, or −17 for In 5s and Te 5s. A shell may have gaps between its marks, so its centre is a mean and needn't be a level. Weight in a distant band can pull a mark far out, and the centre too.", "The shares of the highest filled and the lowest empty state are means over any states that are degenerate with them. Those within 0.3 eV can differ, since a flatter band nearby can outweigh that state.", "The rest of the states lies in shells that aren't named, such as most elements' outer s, or in no orbital, as between the atoms.", "These states are calculated without spin–orbit coupling, which would split In 5p and Te 5p.", "The remaining notes are on the crystal's structure and ground state.", "The gap in r²SCAN+rVV10 is typically 20 to 30% too narrow, by our tests."], "values": {"filled_shells": {"In 5s": {"electrons_per_atom": 0.5, "centre_eV": -5.24, "lower_mark_eV": -7.2, "upper_mark_eV": -2.9}, "In 5p": {"electrons_per_atom": 0.7, "centre_eV": -3.64, "lower_mark_eV": -5.4, "upper_mark_eV": -1.5}, "Te 5s": {"electrons_per_atom": 1.4, "centre_eV": -7.94, "lower_mark_eV": -10.1, "upper_mark_eV": -0.5}, "Te 5p": {"electrons_per_atom": 1.8, "centre_eV": -4.08, "lower_mark_eV": -5.7, "upper_mark_eV": -0.8}, "O 2p": {"electrons_per_atom": 4.9, "centre_eV": -2.54, "lower_mark_eV": -5.6, "upper_mark_eV": -0.6}, "F 2p": {"electrons_per_atom": 5.6, "centre_eV": -3.43, "lower_mark_eV": -5.3, "upper_mark_eV": -1.8}}, "shares_within_0.3_eV_of_the_valence_band_top_percent": {"O 2p": 66, "Te 5s": 11, "Te 5p": 11, "F 2p": 8, "In 5p": 1, "the rest": 3}, "shares_within_0.3_eV_of_the_conduction_band_bottom_percent": {"Te 5p": 35, "In 5s": 24, "O 2p": 17, "In 5p": 3, "F 2p": 3, "the rest": 17}, "shares_of_the_highest_filled_state_percent": {"O 2p": 57, "Te 5p": 14, "Te 5s": 13, "F 2p": 13, "the rest": 3}, "shares_of_the_lowest_empty_state_percent": {"Te 5p": 38, "In 5s": 24, "O 2p": 17, "F 2p": 2, "In 5p": 1, "the rest": 17}}, "structure": {"cell": {"a": 8.135, "b": 5.359, "c": 7.87, "beta": 88.37}, "sites": [["In", "4e", 0.1379, 0.2276, 0.3238], ["Te", "4e", 0.2974, 0.706, 0.1359], ["O", "4e", 0.0988, 0.5994, 0.668], ["O", "4e", 0.161, 0.0766, 0.5695], ["O", "4e", 0.2707, 0.5656, 0.3576], ["F", "4e", 0.3777, 0.051, 0.2781]], "relaxed_in": "r²SCAN+rVV10", "starting_structure": "a measured one from the Crystallography Open Database"}, "ground_state": {"method": "r²SCAN+rVV10", "program": "our DFT code", "energy_above_hull_meV_per_atom": 0, "magnetic_order": "none"}, "run_times": {"this_property": ["Our DFT code, r²SCAN+rVV10 single point with density of states (24 atoms, 60 k-points, 539-point k-mesh for the density of states): 49 s on 16 vCPUs (AMD EPYC)."]}}